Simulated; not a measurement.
{"formula": "Sr2ZnF6", "space_group": "Cmce", "property": "elastic stiffness", "method": {"name": "r²SCAN, from the stresses under small strains with the atoms relaxed, at 0 K", "program": "dft", "known_error": "In our tests of r²SCAN on semiconductors and insulators without moments, the bulk modulus was typically 6% from the measured one (167 crystals), and the shear modulus 4%, mostly too high (57)."}, "notes": ["The remaining notes are on the crystal's structure and ground state.", "The gap of a halide in r²SCAN is typically 25 to 35% too narrow, by our tests."], "caution": "Some of these results are doubtful; see the notes after them.", "structure": {"cell": {"a": 5.466, "b": 15.97, "c": 5.764}, "sites": [["Sr", "8f", 0, 0.1586, 0.4989], ["Zn", "4a", 0, 0, 0], ["F", "8e", 0.25, 0.0414, 0.25], ["F", "8e", 0.25, 0.2428, 0.25], ["F", "8f", 0, 0.1147, 0.8986]], "relaxed_in": "r²SCAN", "starting_structure": "a calculated one from the Alexandria database"}, "values": {"bulk_modulus_GPa": null, "shear_modulus_GPa": null, "young_modulus_GPa": null, "poisson_ratio": null, "elastically_stable": null, "elastic_constants_GPa": null, "density_g_per_cm3": 4.68}, "ground_state": {"method": "r²SCAN", "program": "dft", "energy_above_hull_meV_per_atom": 31, "magnetic_order": "none"}, "notes_on_the_results": {"notes": ["A strain of about 1% moves atoms by up to 0.47 Å, and that cell ends about 4 meV per atom below the relaxed crystal. So the crystal is unstable, or only a small barrier keeps it from a lower structure, and there are no reliable elastic constants. Atoms of the site F1, counting that element's sites in the structure's order, move furthest, one of them roughly along [10−1], under the strain ε₃ = −1%, ε₆ = +1.5% (x along a and y in the plane of a and b).", "A linear fit to the stresses all the same gives, in GPa, C₁₁ = 97.2, C₁₂ = 44.7, C₁₃ = 45.3, C₂₂ = 92.6, C₂₃ = 44.9, C₃₃ = 101, C₄₄ = 44.1, C₅₅ = 36.8, C₆₆ = 4.8 (atoms relaxed under strains of about 1%, x along a and y in the plane of a and b). Hill's mean of those gives a bulk modulus of 62.2 GPa and a shear modulus of 21.2 GPa. These numbers may be far off, and don't count as results.", "That fit includes the lower structure's stress, so its numbers aren't this crystal's."]}, "run_times": {"this_property": ["r²SCAN relaxation in a fixed cell for the elastic constants, 6 runs (18 atoms, 72 k-points): from 10 s (4 steps) to 24 s (7 steps) on 16 vCPUs (AMD EPYC), summing to 1.7 min."]}}